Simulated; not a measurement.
{"formula": "YC2", "space_group": "I4/mmm", "property": "barrier to an atom's migration", "of": {"atom": "Y", "mechanism": "vacancy", "path": "the easiest that leads in all three directions"}, "method": {"name": "r²SCAN in a supercell, on paths from nudged elastic bands in the learned potential PET-MAD", "program": "The DFT code, with UPET 0.3.1 and ASE 3.30 for the paths"}, "notes": ["The barrier is the least energy, above the lowest form of one isolated vacancy, at which the hops that were found join into one network in three directions. The energy to make the vacancy, its binding to other defects, and zero-point motion are left out.", "The supercell has 48 atoms and repeats every 9.6 Å, with the crystal's lattice held. The vacancy is neutral, since the crystal is a metal.", "The potential's own figures and the size corrections come from structures that the learned potential PET-MAD relaxed and DFT didn't. The potential was trained on r²SCAN.", "Each energy has its own size correction, for the strain between the defect and its periodic copies, which the potential finds in a cell of 288 atoms.", "Within one search, any second potential only recalculates the energies, with no atom moved, and its figures aren't given here.", "The search follows a limited number of forms and hops, and can miss a lower path.", "Fixed settings of the search for hops, unless a run says otherwise: BFGS relaxes the defect's forms to 0.015 eV/Å or for 150 steps, whichever comes first. Each hop is first relaxed halfway along, in up to 5 of the roomiest ways past the atoms in between. Only hops that may bear on a barrier, and a few more, get a band, by one of those ways. Another way gets one only if its middle lies below that band's top, so a lower way can be missed. A band starts with 5 to 9 images between its ends, and has springs of 1 eV/Å² and the improved tangent. FIRE moves it to 0.3 eV/Å or for 25 steps, and then, with its top image climbing and looser limits for the others, to 0.04 eV/Å or for 80 steps. A band that passes a resting place is split there. A top image that hasn't settled is then moved on its own, by BFGS. A hop is given up if its ends relax to other places, if over 0.12 eV/Å is left on its top image, or if an atom jumps over 2.2 Å between images. In a larger cell BFGS relaxes each form and saddle to 0.01 eV/Å or for 110 steps, with a saddle kept from moving along its band. Any band still running 120 minutes into the search is stopped, and so is any relaxation at 180 minutes.", "Fixed settings of DFT's correction of a hop: it takes up to 10 quasi-Newton steps, which start from the potential's force constants and move no atom over 0.2 Å. They end once the next is predicted to change the energy by under 0.02 eV, or 0.06 after the last that is allowed, and that change is added. A saddle whose first forces reach 0.15 eV/Å (rms) is also tested by a step off it, if any step is left.", "The remaining notes are on the crystal's structure and ground state.", "A real form can lie above another if it is made at high pressure or temperature. DFT can also misrank two forms, as r²SCAN puts rutile above anatase, and hcp Co above bcc."], "caution": "The crystal's structure or ground state is in some doubt; see the notes after the results.", "values": {"barrier_in_all_three_directions_eV": 3.96, "hops_calculated_in_DFT": [{"between": "two Y sites", "length_Å": 4.04, "direction": "along ⟨111⟩", "saddle_above_the_lowest_form_eV": 3.96}], "neighbours_of_the_moving_atom": {"at_the_limiting_saddle": "2 C at 2.20 Å", "nearest_other_atom_there": "C at 2.81 Å", "nearest_C_there_had_they_not_moved": "1.58 Å", "nearest_C_when_it_is_on_its_lattice_site": "10 at 2.45 to 2.68 Å"}, "size_correction_in_the_barrier_eV": -0.21, "by_the_learned_potential_alone": {"barrier_in_all_three_directions_eV": null, "energies_along_the_limiting_hop_without_size_correction_eV": [0.0, 0.36, 1.63, 3.33, 4.2, 3.32, 1.57, 0.34, 0.0], "limiting_hop_bows_by_Å": 0.0}}, "structure": {"cell": {"a": 3.676, "c": 6.186}, "sites": [["Y", "2a", 0, 0, 0], ["C", "4e", 0, 0, 0.3955]], "relaxed_in": "r²SCAN", "starting_structure": "a measured one from the Crystallography Open Database"}, "ground_state": {"method": "r²SCAN", "program": "dft", "energy_above_hull_meV_per_atom": 53, "magnetic_order": "none"}, "notes_on_the_results": {"notes": ["For the vacancy, DFT's energy is that of a structure which the potential relaxed and DFT didn't, since DFT's forces on it were already small.", "On the potential's vacancy and saddle, r²SCAN found forces of 0.13 eV/Å (rms). Relaxing the saddle in r²SCAN moved atoms by up to 0.09 Å. That took 3 steps for the saddle.", "Of 3 candidate hops, the potential has a finished band for 2. With no correction for the cell's size, it has the limiting hop's top at 4.20 eV. The lowest hop that this calculation left to the potential is one of 3.68 Å along a, with its top at 1.46 eV.", "The easiest path, which crosses the crystal in the ab plane, takes 1.57 eV without a size correction, by a calculation that rests partly on structures which only the potential relaxed.", "The potential's own barrier has no value, since the top of a hop that may decide the barrier changes from 1.46 to 1.18 eV between supercells of 48 and 288 atoms. Taken as they stand, its energies give 3.99 eV. The potential's own barrier is rough, as any over 3 eV is, since a potential learns few cells that are so squeezed.", "The remaining notes are on the crystal's structure and ground state.", "Another structure of this formula, one from OQMD in space group C2/m, lies 20 meV per atom below the crystal."]}, "run_times": {"this_property": ["The learned potential PET-MAD, relaxations and nudged elastic bands for a vacancy's hops, then single points of the smaller cell in PET-OMat (47 atoms, at least 2 paths, minima and saddles relaxed again with 287 atoms): 2.6 min on 16 vCPUs (AMD EPYC).", "The learned potential PET-MAD, finite-difference Hessian to precondition DFT's steps, 2 runs (47 atoms): 33 to 36 s each on 4 vCPUs (AMD EPYC).", "r²SCAN single point, 6 runs (47 atoms, 96 k-points): 14 to 61 s each on 16 vCPUs (AMD EPYC), summing to 4.4 min.", "Together these used 1.9 vCPU-hours."]}}